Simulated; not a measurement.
{"formula": "FePdP6", "space_group": "C2/m", "property": "optical response and colour of a metal", "method": {"name": "r²SCAN", "program": "dft", "known_error": "In our tests on 21 metals, its reflectance near 633 nm missed the measured one by 4 percentage points in the median, but by 19 to 28 in copper, TiN and AuAl₂, and in an earlier test by 38 in VN."}, "notes": ["The spectrum is that of independent particles, without local fields or spin–orbit coupling. The free electrons' damping isn't calculated, but taken as 0.1 eV. The transitions between bands are smeared by 0.1 eV, and their lifetimes, which would smooth peaks and dips, are left out.", "A reflectance is a flat surface's at normal incidence, and the colour is that of its mirror reflection in daylight. They and ε are means over polarisations. The film is free-standing and has that mean ε, and the sunlight is AM1.5G. The sphere is far smaller than the wavelength, and a value for a range is a mean over photon energy.", "The remaining notes are on the crystal's structure and ground state.", "r²SCAN puts the magnetic metals Cr, Fe and Co too low in energy beside many of their compounds, so one that has been made can seem unstable, most of all where that element is among its competing phases."], "values": {"unscreened_plasma_energy_of_free_electrons_eV": null, "polarisation_of_plasmon_and_onset": "none, as they are those of the mean ε", "lowest_plasmon_eV": null, "interband_onset_eV": null, "reflectance_percent": {"450 nm": 49, "550 nm": 48, "633 nm": 48, "650 nm": 48}, "permittivity_at_633_nm": {"ε1": 22, "ε2": 15}, "interband_ε2": {"0.5 eV": 2.7, "0.75 eV": 1.7, "1 eV": 1.9, "1.25 eV": 5.0, "1.5 eV": 9.2, "2 eV": 15, "3 eV": 19, "5 eV": 14}, "colour_CIELAB": {"L*": 75, "a*": 0, "b*": -1, "C*": 1}, "sunlight_absorbed_by_an_opaque_piece_percent": 54, "daylight_through_a_10_nm_film_percent": 21, "width_of_hyperbolic_range_eV": 0.0, "absorption_of_a_small_sphere_in_water_um2_per_um3": {"400 to 700 nm": 6.3, "700 to 1350 nm": 1.2}, "mean_interband_ε2_from_800_to_2500_nm": 3.8}, "structure": {"cell": {"a": 11.12, "b": 7.895, "c": 7.911, "beta": 134.63}, "sites": [["Fe", "4e", 0.25, 0.25, 0], ["Pd", "4f", 0.25, 0.25, 0.5], ["P", "4i", 0.1364, 0, 0.2739], ["P", "4i", 0.1464, 0, 0.9891], ["P", "8j", 0.0144, 0.3526, 0.6557], ["P", "8j", 0.1469, 0.3581, 0.1336]], "relaxed_in": "r²SCAN", "starting_structure": "a calculated one from the Alexandria database"}, "ground_state": {"method": "r²SCAN", "program": "dft", "energy_above_hull_meV_per_atom": 24, "magnetic_order": "none"}, "notes_on_the_results": {"notes": ["In this method it is a semimetal, whose few free carriers depend on how the Fermi level is smeared. Their plasma energy comes out about 1.1 eV (1.3 nearly perpendicular to the ab plane, 1.1 along b and 0.8 at 4° from a), which is too rough to count as a value, and the plasmon gets none either.", "Up to 8 eV, the mean ε₂ of the transitions between bands has a local peak of 21 at 3.3 eV. It is already over 1 at 0.3 eV, the lowest energy that is looked at, so no onset is given.", "At 633 nm, depending on the polarisation, the reflectance runs from 46 to 50%, a contrast of 4 points.", "The absorption of a small sphere of it in water has no strong, clear peak between 0.5 and 5 eV, but rises to 37 μm² per μm³ by 5 eV. The sphere's plasmon needs ε₁ near −3.5 and a small ε₂.", "From 4.56 eV to 5.12 eV, ε₁ is negative for one polarisation and positive for another. But to count as hyperbolic it has to be larger in size than ε₂ in both, and no such range is 0.05 eV wide. Within that stretch it comes nearest at 4.84 eV, where ε is −1.0 + 14i along b and 0.92 + 14i at 7° from c."]}, "run_times": {"this_property": ["r²SCAN single point with independent-particle optics (16 atoms, 256 k-points, 160 bands, k·p interpolation between the k-points): 65 s on 16 vCPUs (AMD EPYC)."]}}